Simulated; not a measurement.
{"material": "amorphous SiO₂/largely crystalline HfO₂ with an oxide layer of B, at 10.9×10¹⁴ cations/cm²", "family": "thinner and thicker dipole layers between amorphous silica and largely crystalline hafnia", "design": {"dopant": "B", "codopant": null, "share": 50, "cations": 12}, "added_cations_1e14_per_cm2": {"B": 10.88}, "method": "Learned potentials made this structure. NEP89 quenched the two films, and PET-MAD relaxed them, and then, with every mass set to 25 u, melted the middle of the stack at 5000 K, held it at 3200 K for 4.5 ps, cooled it to 1400 K in 9 ps and then to 100 K, and relaxed it. r²SCAN at 500 eV (PAW, Γ point, dipole correction) then relaxed it for up to 12 steps, towards 0.12 eV/Å. Atoms tagged 0 stayed where the potentials put them, and those tagged 2 moved as one body. The undoped stacks' and crystalline oxides' values were calculated beforehand in the DFT code, with the same PAW files. A threshold shift is the vacuum step of a blank, which is the same stack with a layer of HfO₂, less this stack's. The blank's layer has as many cations as this one. What HSE06 adds to the blank is taken from a blank with eight. No cell was tested for whether bonds still join the silica to the hafnia.", "check_against_measurements": "At this dose the method failed its check. With La, Al and Y, mean shifts from the blank were 0.37 V off, where predicting no shift gives 0.29, though the three came out in the measured order. From the stack with no layer, which wasn't the check's zero, they were 0.20 V off. The measured values were interpolated or scaled from other doses, and the other elements and quantities are unchecked at this one. No measured shift was compared for B.", "limits": "There is no silicon channel, gate metal or fixed charge, and the layer was put at the interface by hand. The potentials have no explicit long-range electrostatics. PET-MAD's energies favour large dipoles more than r²SCAN's do, so it probably exaggerates differences between layers. The slab's free faces can set its gap. The melt's height is fixed by an assumed volume for each oxide, which the added thickness mostly repeats.", "note": "This is one small glass. Its step scatters from glass to glass by 0.6 to 1.2 V, depending on the layer, so only the mean of many is a prediction. A state's shares are as the DFT code divides it among the atoms, and another division would give other shares.", "zero_of_the_shifts": "The blank only adds HfO₂ to HfO₂, which should shift nothing, yet its vacuum step lies 0.41 ± 0.05 V from that of the stack with no layer, for an unknown cause. So the zero of these shifts is unsure by about that much, and those from the blank were mostly more negative than the measured ones. This layer's mean shift is negative from the blank and positive from the stack with no layer, so the calculation doesn't show which way it moves a threshold.", "threshold_shift_of_all_cells_V": {"mean": -0.184, "standard_error": 0.105, "cells": 127, "mean_from_the_stack_with_no_layer": 0.22}, "r2SCAN": {"vacuum_step_hafnia_less_silica_eV": -1.933, "slab_gap_eV": 3.803, "highest_filled_state_shares": {"O": 0.95, "Si": 0.01, "Hf": 0.02, "B": 0.03}, "lowest_empty_state_shares": {"O": 0.39, "Si": 0.0, "Hf": 0.6, "B": 0.0}, "threshold_shift_V": 0.369, "largest_force_left_eV_per_angstrom": 0.058, "dopants": {"B": {"effective_coordination_number": 3.14, "oxygen_bond_angstrom": 1.385, "share_of_its_oxygens_on_Si": 0.39, "share_of_its_oxygens_on_Hf": 0.42}}, "Si_O_Si_bridges": 41, "oxygens_on_one_Si": 14, "O_O_bonds": 0}, "structure_from_the_learned_potentials": {"cell_angstrom": [10.5, 10.5, 30.0], "elements": "O O O O O O Si O O O O O Si Si O O Si O O Si O O Si Si O O O Si O Si Si O O O O O Si O O O Si O O Si Si Si O Si Si Si Si Si O O Si Si O O O O O Si O O Si O O O O O O O Hf O Hf Hf O Hf Hf Hf O Hf O O O O O O O Hf Hf O Hf Hf O O O O Hf O O O Hf O O O O Hf O O O O O Hf O O O Hf Hf Hf O Hf O O O Hf Hf O O O O O O O O O O Hf Hf O O O Hf O B O O O B O O O O O B O B O B O O O B O B B B B B O O O B O", "tags": "110111010000111101000011111101010110011010100010111110011111100110000001211121212222122121212111212211212112111221112111122221221122122221211122111111111111111111111111111111", "positions_angstrom": [[8.439, 3.097, 12.006], [8.045, 2.083, 14.946], [5.738, 10.232, 6.459], [2.255, 8.015, 12.516], [3.9, 3.8, 12.324], [1.553, 2.811, 12.842], [6.43, 6.566, 7.687], [9.978, 4.415, 10.072], [1.25, 0.537, 7.572], [0.655, 1.933, 5.452], [3.642, 8.702, 6.897], [6.142, 5.999, 9.209], [7.653, 4.479, 12.534], [5.127, 6.838, 10.211], [10.062, 1.285, 9.244], [4.567, 0.363, 10.834], [0.728, 7.141, 8.088], [2.255, 1.687, 9.66], [9.621, 7.134, 5.542], [8.644, 1.46, 8.426], [10.139, 5.967, 7.846], [3.02, 0.403, 5.779], [2.648, 6.959, 13.706], [7.711, 9.236, 13.11], [4.26, 7.03, 13.885], [8.71, 8.155, 12.471], [0.116, 8.837, 11.354], [2.327, 4.168, 12.433], [0.461, 9.756, 5.346], [5.352, 9.693, 11.667], [0.999, 1.764, 8.609], [4.76, 5.754, 11.339], [2.16, 6.698, 7.436], [0.92, 6.874, 9.666], [7.692, 5.064, 10.985], [4.944, 6.432, 6.973], [1.363, 0.512, 5.956], [7.979, 2.68, 9.351], [8.323, 10.324, 14.13], [7.773, 0.113, 8.2], [3.306, 0.4, 9.788], [8.379, 9.39, 6.03], [6.077, 4.393, 12.877], [7.14, 9.61, 7.087], [4.124, 10.233, 6.836], [3.674, 7.267, 7.608], [1.941, 0.822, 17.263], [10.28, 2.947, 6.436], [0.437, 5.634, 10.616], [5.139, 8.359, 14.19], [1.622, 9.286, 11.711], [8.548, 3.739, 10.469], [0.834, 2.685, 16.375], [0.056, 8.493, 7.493], [9.87, 8.713, 6.04], [1.127, 1.398, 13.524], [1.555, 0.164, 12.564], [1.745, 4.8, 11.06], [0.152, 8.399, 16.546], [10.05, 1.395, 13.882], [6.893, 10.105, 11.985], [9.252, 5.818, 6.489], [8.962, 2.128, 6.974], [5.523, 8.242, 10.925], [0.719, 6.962, 16.039], [9.746, 4.379, 5.846], [3.961, 7.389, 9.203], [6.796, 8.162, 7.75], [7.65, 5.815, 6.895], [4.055, 0.388, 8.33], [0.745, 3.134, 7.752], [2.396, 9.641, 10.308], [5.158, 6.682, 23.123], [9.886, 4.652, 19.153], [5.304, 8.707, 17.663], [5.462, 1.412, 18.197], [5.157, 2.798, 24.597], [6.609, 8.617, 20.638], [3.408, 4.094, 24.227], [10.213, 8.636, 20.684], [1.658, 2.799, 24.599], [6.909, 9.346, 24.224], [10.408, 0.316, 22.838], [6.908, 2.845, 22.642], [6.581, 10.068, 18.658], [5.16, 8.051, 24.594], [5.158, 10.491, 24.649], [1.8, 1.411, 20.956], [3.406, 2.844, 22.642], [1.4, 5.676, 19.26], [3.408, 9.345, 24.224], [4.155, 10.371, 17.712], [6.906, 4.095, 24.226], [0.076, 2.453, 20.524], [5.107, 7.004, 21.015], [8.607, 7.534, 17.391], [3.408, 0.317, 22.835], [8.651, 1.951, 21.025], [8.656, 6.681, 23.125], [10.411, 8.095, 22.638], [4.946, 9.587, 20.767], [7.276, 2.025, 18.93], [10.408, 9.342, 24.226], [8.425, 9.631, 20.504], [3.409, 5.567, 22.837], [1.573, 9.452, 21.182], [6.595, 7.449, 18.991], [1.657, 6.681, 23.122], [5.395, 3.508, 18.085], [3.296, 4.936, 19.163], [5.092, 4.313, 20.801], [8.658, 8.05, 24.595], [8.657, 10.492, 24.654], [6.793, 3.137, 20.569], [1.468, 3.893, 20.431], [8.445, 5.245, 13.703], [10.409, 2.842, 22.645], [8.572, 0.483, 18.974], [8.518, 6.399, 19.024], [3.479, 3.152, 20.38], [4.615, 9.5, 13.12], [5.159, 1.432, 23.124], [3.409, 8.094, 22.64], [1.658, 5.24, 24.65], [5.157, 5.241, 24.651], [5.209, 5.72, 19.259], [1.658, 1.431, 23.126], [8.659, 2.8, 24.599], [10.25, 4.058, 14.714], [5.218, 1.847, 20.799], [8.654, 5.241, 24.653], [6.906, 5.567, 22.837], [2.2, 5.418, 13.472], [6.911, 8.095, 22.639], [1.657, 8.049, 24.593], [6.91, 0.319, 22.836], [1.659, 10.49, 24.652], [3.359, 8.434, 20.542], [10.407, 4.095, 24.228], [9.478, 3.999, 16.92], [1.887, 6.844, 20.889], [6.697, 3.716, 16.031], [8.66, 1.432, 23.127], [10.406, 5.567, 22.839], [10.376, 3.539, 15.946], [9.112, 9.879, 17.486], [9.847, 2.35, 18.621], [6.713, 8.221, 13.882], [1.523, 0.078, 20.283], [6.215, 1.414, 16.372], [3.466, 1.86, 18.788], [7.237, 4.914, 19.622], [3.969, 7.623, 18.722], [0.091, 0.22, 19.88], [1.595, 1.547, 16.185], [10.028, 6.368, 15.072], [5.97, 4.282, 17.069], [1.194, 6.011, 17.273], [9.703, 3.646, 18.196], [1.968, 7.383, 15.1], [10.203, 6.484, 11.801], [1.932, 1.164, 14.92], [8.784, 1.104, 14.305], [2.472, 10.185, 19.3], [4.941, 4.668, 12.165], [9.861, 7.82, 11.867], [6.969, 2.374, 15.772], [2.927, 0.555, 18.219], [9.437, 8.591, 17.122], [8.574, 7.112, 20.957], [5.052, 8.654, 15.767], [10.442, 7.298, 19.275], [9.558, 5.239, 14.492], [5.822, 5.619, 17.271]]}, "structure_after_r2SCAN": {"cell_angstrom": [10.5, 10.5, 30.0], "elements": "O O O O O O Si O O O O O Si Si O O Si O O Si O O Si Si O O O Si O Si Si O O O O O Si O O O Si O O Si Si Si O Si Si Si Si Si O O Si Si O O O O O Si O O Si O O O O O O O Hf O Hf Hf O Hf Hf Hf O Hf O O O O O O O Hf Hf O Hf Hf O O O O Hf O O O Hf O O O O Hf O O O O O Hf O O O Hf Hf Hf O Hf O O O Hf Hf O O O O O O O O O O Hf Hf O O O Hf O B O O O B O O O O O B O B O B O O O B O B B B B B O O O B O", "tags": "110111010000111101000011111101010110011010100010111110011111100110000001211121212222122121212111212211212112111221112111122221221122122221211122111111111111111111111111111111", "positions_angstrom": [[8.377, 3.144, 12.015], [7.885, 2.297, 14.937], [5.738, 10.232, 6.459], [2.127, 8.102, 12.517], [3.755, 3.873, 12.39], [1.403, 2.891, 12.898], [6.43, 6.566, 7.687], [9.906, 4.469, 10.074], [1.25, 0.537, 7.572], [0.655, 1.933, 5.452], [3.642, 8.702, 6.897], [6.142, 5.999, 9.209], [7.542, 4.508, 12.499], [5.12, 6.832, 10.207], [10.062, 1.289, 9.244], [4.599, 0.372, 10.795], [0.728, 7.141, 8.088], [2.265, 1.715, 9.649], [9.621, 7.134, 5.542], [8.644, 1.46, 8.426], [10.139, 5.967, 7.846], [3.02, 0.403, 5.779], [2.52, 7.073, 13.726], [7.665, 9.318, 13.208], [4.134, 7.129, 13.918], [8.855, 8.36, 12.743], [0.042, 8.88, 11.235], [2.189, 4.252, 12.514], [0.461, 9.756, 5.346], [5.371, 9.7, 11.629], [0.999, 1.764, 8.609], [4.697, 5.764, 11.334], [2.16, 6.698, 7.436], [0.897, 6.898, 9.67], [7.597, 5.067, 10.949], [4.944, 6.432, 6.973], [1.363, 0.512, 5.956], [7.969, 2.68, 9.349], [8.043, 10.485, 14.267], [7.773, 0.113, 8.2], [3.312, 0.426, 9.783], [8.379, 9.39, 6.03], [5.975, 4.355, 12.849], [7.14, 9.61, 7.087], [4.124, 10.233, 6.836], [3.674, 7.267, 7.608], [1.635, 0.986, 17.272], [10.28, 2.947, 6.436], [0.339, 5.704, 10.629], [5.059, 8.438, 14.165], [1.515, 9.366, 11.677], [8.494, 3.76, 10.465], [0.553, 2.782, 16.274], [0.056, 8.493, 7.493], [9.87, 8.713, 6.04], [0.92, 1.459, 13.502], [1.366, 0.247, 12.522], [1.623, 4.879, 11.143], [-0.102, 8.605, 16.441], [9.832, 1.464, 13.832], [6.913, 10.091, 11.974], [9.252, 5.818, 6.489], [8.962, 2.128, 6.974], [5.539, 8.234, 10.917], [0.501, 7.168, 15.964], [9.746, 4.379, 5.846], [3.961, 7.389, 9.203], [6.796, 8.162, 7.75], [7.65, 5.815, 6.895], [4.055, 0.388, 8.33], [0.745, 3.134, 7.752], [2.379, 9.698, 10.328], [4.862, 6.939, 23.067], [9.585, 4.918, 19.024], [5.045, 8.927, 17.615], [5.189, 1.646, 18.06], [4.861, 3.055, 24.541], [6.33, 8.851, 20.59], [3.111, 4.351, 24.171], [9.929, 8.883, 20.624], [1.362, 3.055, 24.543], [6.613, 9.602, 24.168], [10.112, 0.572, 22.782], [6.611, 3.101, 22.586], [6.311, 10.306, 18.562], [4.864, 8.307, 24.538], [4.861, 10.747, 24.593], [1.526, 1.645, 20.903], [3.109, 3.1, 22.586], [1.111, 5.91, 19.199], [3.112, 9.601, 24.168], [3.876, 10.575, 17.638], [6.609, 4.351, 24.17], [-0.223, 2.657, 20.459], [4.826, 7.243, 20.959], [8.363, 7.713, 17.301], [3.112, 0.573, 22.779], [8.353, 2.19, 20.966], [8.359, 6.937, 23.068], [10.115, 8.351, 22.582], [4.668, 9.822, 20.704], [6.961, 2.236, 18.882], [10.112, 9.599, 24.17], [8.138, 9.88, 20.446], [3.113, 5.824, 22.781], [1.275, 9.698, 21.158], [6.322, 7.695, 18.934], [1.361, 6.937, 23.066], [5.116, 3.728, 17.988], [2.998, 5.157, 19.095], [4.788, 4.538, 20.712], [8.362, 8.306, 24.539], [8.361, 10.748, 24.598], [6.49, 3.361, 20.509], [1.15, 4.11, 20.336], [8.266, 5.378, 13.641], [10.112, 3.099, 22.588], [8.284, 0.703, 18.898], [8.22, 6.636, 18.959], [3.179, 3.37, 20.307], [4.583, 9.55, 13.057], [4.863, 1.688, 23.068], [3.113, 8.35, 22.584], [1.361, 5.497, 24.594], [4.861, 5.497, 24.595], [4.904, 5.95, 19.196], [1.361, 1.687, 23.07], [8.363, 3.056, 24.543], [10.101, 4.235, 14.616], [4.912, 2.092, 20.798], [8.358, 5.497, 24.597], [6.61, 5.823, 22.781], [2.086, 5.518, 13.541], [6.615, 8.352, 22.583], [1.361, 8.305, 24.537], [6.614, 0.575, 22.78], [1.362, 10.746, 24.596], [3.071, 8.676, 20.484], [10.11, 4.351, 24.172], [9.271, 4.201, 16.798], [1.602, 7.085, 20.834], [6.507, 3.944, 15.997], [8.363, 1.688, 23.071], [10.109, 5.823, 22.783], [10.155, 3.693, 15.841], [8.863, 10.051, 17.466], [9.528, 2.599, 18.56], [6.639, 8.254, 13.887], [1.254, 0.312, 20.248], [5.961, 1.651, 16.254], [3.204, 2.069, 18.723], [6.947, 5.146, 19.582], [3.692, 7.845, 18.675], [-0.182, 0.474, 19.824], [1.313, 1.641, 16.144], [9.852, 6.543, 14.983], [5.738, 4.509, 17.006], [0.936, 6.238, 17.228], [9.429, 3.885, 18.092], [1.8, 7.559, 15.082], [10.047, 6.574, 11.77], [1.675, 1.179, 14.918], [8.575, 1.249, 14.327], [2.217, 10.4, 19.282], [4.832, 4.682, 12.172], [9.814, 7.928, 11.896], [6.765, 2.606, 15.709], [2.661, 0.749, 18.18], [9.192, 8.777, 17.046], [8.284, 7.358, 20.902], [4.934, 8.845, 15.713], [10.149, 7.547, 19.224], [9.391, 5.406, 14.407], [5.591, 5.848, 17.223]]}, "run_times": ["melt and quench of 2 cells with the learned potential PET-MAD, 64 runs (174 atoms): 2,327 to 4,877 s each on 4 vCPUs (AMD EPYC, Intel Xeon).", "r²SCAN relaxation, 128 runs (174 atoms): 106 to 581 s each on 16 vCPUs (AMD EPYC, Intel Xeon).", "HSE06 single point, 4 runs (174 atoms): 406 to 969 s each on 16 vCPUs (AMD EPYC, Intel Xeon)."]}